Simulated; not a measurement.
{"formula": "K2HgO2", "space_group": "I4/mmm", "property": "surface energy and band edges", "of": {"face": "(1 1 0)", "termination": "K2HgO2, with K2HgO2 at 2.76 Å beneath it as cut"}, "method": {"name": "r²SCAN on a slab, with HSE06 for the band edges that are marked so", "program": "dft", "known_error": "In our tests on ten faces, ionisation energies were on average 0.4 eV off in HSE06 and 0.8 in r²SCAN, and up to 1.1 and 1.7 too low (MgO), and seven faces' affinities 0.3 and 0.4 eV off on average, and up to 0.9 and 1.2; the surface energy is untested."}, "notes": ["The cut breaks 10.4 K–O (2.79 Å) bonds per nm², for the two new faces together.", "The slab is bare and stoichiometric. A learned potential (PET-OMat) chose its cut and starting positions, from which r²SCAN relaxed it, with its middle held. A reconstruction may have been missed.", "The values leave out spin–orbit coupling.", "The remaining notes are on the crystal's structure and ground state.", "The gap in r²SCAN is typically 20 to 30% too narrow, by our tests."], "values": {"surface_energy_J_per_m2": 0.23, "ionisation_energy_eV": 4.32, "electron_affinity_eV": 1.83, "ionisation_energy_hse06_eV": 5.01, "electron_affinity_hse06_eV": 1.59, "gap_at_face_eV": 2.49, "tensile_surface_stress_averaged_over_directions_N_per_m": 0.5, "outer_atoms_move_out_from_slab_middle_A": {"K": -0.01, "Hg": -0.04, "O": -0.05}}, "structure": {"cell": {"a": 3.899, "c": 13.957}, "sites": [["K", "4e", 0, 0, 0.3301], ["Hg", "2a", 0, 0, 0], ["O", "4e", 0, 0, 0.141]], "relaxed_in": "r²SCAN", "starting_structure": "a measured one from the Crystallography Open Database", "slab": {"atoms": 40, "thickness_A": 22.1, "surface_cell": {"a": 5.51, "b": 7.5, "gamma": 111.6}}}, "ground_state": {"method": "r²SCAN", "program": "dft", "energy_above_hull_meV_per_atom": 0, "magnetic_order": "none"}, "run_times": {"this_property": ["The learned potential PET-OMat, first guess at the structure, which DFT may not use (5 atoms): 10 s on 4 vCPUs (AMD EPYC).", "The learned potential PET-OMat, screening and relaxations of candidate slabs, 3 runs (at most 128 atoms): from 27 s (1 face) to 4.0 min (13 faces) on 16 vCPUs (AMD EPYC), summing to 5.1 min.", "r²SCAN relaxation in a fixed cell, 4 runs (cell with vacuum): from 12 s (40 atoms, 9 k-points, 2 steps) to 20 s (30 atoms, 9 k-points, 5 steps) on 16 vCPUs, summing to 57 s.", "r²SCAN relaxation in a fixed cell, 2 runs (25 k-points, cell with vacuum): 17 s (10 atoms, 4 steps) and 18 s (15 atoms, 2 steps) on 4 vCPUs (Intel Xeon).", "r²SCAN single point, 10 runs: from 9 s (5 atoms, 144 k-points) to 66 s (30 atoms, 16 k-points, cell with vacuum) on 4 vCPUs (Intel Xeon), summing to 4.2 min.", "r²SCAN single point, 2 runs (cell with vacuum): 11 s (30 atoms, 18 k-points) and 17 s (40 atoms, 16 k-points) on 16 vCPUs (AMD EPYC).", "r²SCAN single point with band energies, 2 runs (cell with vacuum): 29 s (30 atoms, 18 k-points, bands at 32 k-points) and 40 s (40 atoms, 16 k-points, bands at 26 k-points) on 16 vCPUs (AMD EPYC).", "r²SCAN single point with band energies, 3 runs: from 5 s (5 atoms, 64 k-points, bands at 1 k-point) to 24 s (15 atoms, 36 k-points, bands at 23 k-points, cell with vacuum) on 4 vCPUs (Intel Xeon), summing to 35 s.", "HSE06 single point with band energies (5 atoms, 147 k-points, bands at 1 k-point): 14 s on 16 vCPUs (Intel Xeon).", "HSE06 single point, 3 runs (cell with vacuum): from 13 s (10 atoms, 16 k-points) to 36 s (30 atoms, 9 k-points) on 16 vCPUs (AMD EPYC), summing to 80 s.", "Together these used 2.8 vCPU-hours.", "These runs were for 3 cuts of its faces together."]}}